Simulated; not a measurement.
{"formula": "LaAuTeS", "space_group": "Pbcm", "property": "Mössbauer parameters", "of": {"nucleus": "197Au"}, "method": {"name": "r²SCAN+rVV10", "program": "dft", "known_error": "Those of linear gold(I) were 11 to 38% too small, and those of square-planar gold(III) up to 1.9 mm/s off, most of all where the measured one is near zero."}, "notes": ["Spin–orbit coupling is left out, which can move the gradients at and beside Au and Te. In our tests it moved some heavy elements' by next to nothing, and Bi's in Bi₂Se₃ by over half.", "The remaining notes are on the crystal's structure and ground state.", "Without spin–orbit coupling, a narrow gap in r²SCAN+rVV10 of a compound of Sb, Te, Hg or Tl can be too wide as well as too narrow."], "values": {"sites": {"Au": {"isomer_shift_mm_per_s": null, "quadrupole_splitting_mm_per_s": 3.42, "Vzz_1e21_V_per_m2": 31.8, "asymmetry": 0.32, "Vzz_axis": "at 90° to its shortest bond (to S)"}}}, "structure": {"cell": {"a": 6.515, "b": 7.714, "c": 7.998}, "sites": [["La", "4d", 0.1516, 0.0316, 0.25], ["Au", "4c", 0.5287, 0.25, 0], ["Te", "4d", 0.3616, 0.4264, 0.25], ["S", "4c", 0.9213, 0.25, 0]], "relaxed_in": "r²SCAN+rVV10", "starting_structure": "a calculated one from the Open Quantum Materials Database"}, "ground_state": {"method": "r²SCAN+rVV10", "program": "dft", "energy_above_hull_meV_per_atom": 59, "magnetic_order": "none"}, "notes_on_the_results": {"notes": ["The parameters are for atoms at rest. Velocities are for the γ ray of 77.3 keV. The splitting has the sign of eQVzz, for the ground level's tabulated quadrupole moment Q of +547 mb (Stone, IAEA, INDC(NDS)-0833, 2021).", "At Au the isomer shift comes out as +0.83 mm/s.", "By Löwdin's projections in the DFT code, Au's d orbitals hold 9.72 electrons, and dxy + dx²−y² − (dxz + dyz)/2 − dz² is −0.06, with z along the axis of Vzz. These counts move charge from anions to cations, so they compare only between sites with like neighbours, and to about 0.03 electron. A positive imbalance makes Vzz more positive, but uneven p orbitals, which aren't counted, often outweigh it.", "The isomer shift is against a source in Pt, from the density at the nucleus by a straight line that is fitted to the measured shifts of 12 sites. It misses those by nearly a fifth of their range, so the shift isn't given as a value.", "The remaining notes are on the crystal's structure and ground state.", "The crystal's relaxation began in space group P2_1/c with 16 atoms in the primitive cell, and ended within 0.03 Å of the higher symmetry of space group Pbcm."]}, "run_times": {"this_property": ["r²SCAN+rVV10 single point with electric field gradients (16 atoms, 96 k-points): 51 s on 4 vCPUs (Intel Xeon).", "r²SCAN+rVV10 single point (16 atoms, 96 k-points): 16 s on 16 vCPUs (AMD EPYC).", "Together these used 7.7 vCPU-minutes."]}}